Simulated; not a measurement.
{"formula": "Cs3Li2CeBr8", "space_group": "P-3m1", "property": "orbital make-up of the electronic states", "method": {"name": "r²SCAN+U (U = 1 eV on Ce), with Löwdin's projections of the states", "program": "dft", "known_error": "We haven't tested it with a U on an f shell, and without a U another choice of orbitals often changes a share by 10 to 60% of itself, and typically moves a centre by 0.1 eV, or by 0.3 for an early metal's d and 0.7 for a metal's p."}, "notes": ["The DFT code projects the states on free atoms' orbitals, made orthogonal by Löwdin's method, and our own script averages over energy, so counts and shares are approximate.", "A shell's centre is the mean energy of the middle 80% of its filled states, over all its element's atoms, and its marks are the means around their 10% and 90% points. Its count includes its share of the bonds, so a formally empty shell has one too.", "Energies are from the valence-band top, and states are counted down to −12 eV, or −17 for Cs 5p, Ce 5d and Br 4p. A shell may have gaps between its marks, so its centre is a mean and needn't be a level. Weight in a distant band can pull a mark far out, and the centre too.", "The U lowers the filled states of the shell that it acts on and raises the empty ones, so these figures depend on its size.", "The shares of the highest filled and the lowest empty state are means over any states that are degenerate with them. Those within 0.3 eV can differ, since a flatter band nearby can outweigh that state.", "The rest of the states lies in shells that aren't named, such as most elements' outer s, or in no orbital, as between the atoms. Most metals' empty p shells aren't projected on, so their neighbours' counts and shares take in part of that weight.", "The empty d shell of Cs isn't projected on, so the other atoms' shares take in part of that weight.", "The d shell of Ce is wide enough to take in part of the neighbours' states, so its weight in the filled states can be too high.", "These states are calculated without spin–orbit coupling, which would split Br 4p, Ce 4f and Cs 5p.", "The remaining notes are on the crystal's structure and ground state.", "In our tests on UO₂, CeO₂ and CeF₃, the gap in r²SCAN+U was about 1 to 3 eV too narrow (against the measured gaps in Chen and Kaltsoyannis, J. Phys. Chem. C 126, 11426, 2022; Lukens et al., Chemical Science, 2023; and Itoh et al., Journal of Luminescence, 2009).", "r²SCAN+U can choose the wrong magnetic order, or give one to a crystal that really has none."], "caution": "The crystal's structure or ground state is in some doubt; see the notes after the results.", "structure": {"cell": {"a": 7.889, "c": 10.168}, "sites": [["Cs", "1a", 0, 0, 0], ["Cs", "2d", "1/3", "2/3", 0.3611], ["Li", "2d", "1/3", "2/3", 0.799], ["Ce", "1b", 0, 0, 0.5], ["Br", "2d", "1/3", "2/3", 0.0291], ["Br", "6i", 0.169, 0.831, 0.6714]], "relaxed_in": "r²SCAN+U (U = 1 eV on Ce)", "starting_structure": "a calculated one from the Alexandria database"}, "values": {"filled_shells": {"Cs 5p": {"electrons_per_atom": 6.0, "centre_eV": -7.6, "lower_mark_eV": -7.7, "upper_mark_eV": -7.5}, "Ce 5d": {"electrons_per_atom": 1.7, "centre_eV": null, "lower_mark_eV": null, "upper_mark_eV": -2.4}, "Ce 4f": {"electrons_per_atom": 1.2, "centre_eV": -0.16, "lower_mark_eV": -2.0, "upper_mark_eV": 0.0}, "Br 4p": {"electrons_per_atom": 5.6, "centre_eV": -1.96, "lower_mark_eV": -3.2, "upper_mark_eV": -0.5}}, "shares_within_0.3_eV_of_the_valence_band_top_percent": {"Br 4p": 66, "Ce 4f": 33, "the rest": 1}, "shares_within_0.3_eV_of_the_conduction_band_bottom_percent": {"Ce 4f": 96, "Br 4p": 3, "the rest": 1}, "shares_of_the_highest_filled_state_percent": {"Ce 4f": 100}, "shares_of_the_lowest_empty_state_percent": {"Ce 4f": 96, "Br 4p": 2, "the rest": 1}, "other_spins_edge_below_the_valence_band_top_eV": 0.22, "other_spins_edge_above_the_conduction_band_bottom_eV": 0.86, "top_and_bottom_have_opposite_spins": false}, "ground_state": {"method": "r²SCAN+U", "program": "dft", "energy_above_hull_meV_per_atom": 61, "magnetic_order": "ferromagnetic", "kind_of_order_is_decided_in_this_method": false}, "notes_on_the_results": {"notes": ["Part of Ce 5d lies far down, among the s bands, which pull its lower mark down to −14.3 eV, and can pull its centre too, which comes out at −4.10 eV, so neither is given as a value.", "The highest energy at which Cs 5p holds most of the states is −7.46 eV, and the next band begins 3.60 eV above that.", "The remaining notes are on the crystal's structure and ground state.", "The magnetic order is undecided, since the lowest states are too close to rank with confidence. The spins lie 7.9 Å or more apart and hardly couple, so they would be paramagnetic at all but the lowest temperatures.", "The electrons with a U may settle in several states, and this is the lowest that a search found in this cell."]}, "run_times": {"this_property": ["r²SCAN+U single point with density of states (14 atoms, 48 k-points, 384-point k-mesh for the density of states, spin-polarised): 65 s on 16 vCPUs (Intel Xeon)."]}}